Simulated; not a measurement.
{"formula": "PdGeTeS2", "space_group": "C2/m", "property": "phonon spectrum", "method": {"name": "harmonic phonons by finite displacements in r²SCAN+rVV10", "program": "The DFT code for the forces and phonopy 4.13 for the interpolation, with our own scripts for the force constants and sums", "known_error": "In our tests of r²SCAN on insulators without moments, the highest optical frequency at Γ, without any longitudinal shift, was typically 1.3% from the measured one (91 crystals) and the entropy at 298 K 1.2% (62), with nine in ten within about 6 and 4%, but one soft polar mode was 30% too low."}, "notes": ["The force constants are from frozen waves at 6 distinct wavevectors, on a superlattice that is at least 7 Å across.", "The LO–TO splitting is from Born charges and ε∞ found by perturbation theory with r²SCAN.", "The optical frequencies at Γ are without the shift of the longitudinal modes.", "The sums over the modes are given whether or not the crystal survives to each temperature, and leave out anharmonicity and thermal expansion.", "An instability between the calculated wavevectors could be missed, as could a weak one to a uniform strain.", "The Debye temperature is that of a Debye spectrum with the same mean frequency, and can lie far from the usual one, which rests on the sound waves.", "The dispersion's lines are in the reciprocal axes of the conventional cell, and run from Γ up to the wave that doubles the primitive cell. A point with * is interpolated, which is least sure for the lowest branches, and can make a real mode imaginary. At ζ = 0 the longitudinal modes have their shift for that direction. On a superlattice under 10 Å across, a low mode with * can be off by half or more, as one was in our test of HfVGe.", "Wavevectors q are in the reciprocal axes of the conventional cell.", "The values leave out spin–orbit coupling.", "The remaining notes are on the crystal's structure and ground state.", "Without spin–orbit coupling, a narrow gap in r²SCAN+rVV10 of a compound of Sb, Te, Hg or Tl can be too wide as well as too narrow."], "caution": "Some of these results are doubtful; see the notes after them.", "values": {"has_imaginary_modes": null, "highest_frequency_cm-1": 415, "optical_frequencies_at_gamma_cm-1": [29, 35, 43, 57, 78, 81, 93, 112, 116, 120, 135, 178, 179, 194, 199, 200, 206, 263, 269, 296, 296, 331, 334, 368, 372, 402, 404], "highest_longitudinal_frequency_at_gamma_cm-1": 415, "frequencies_at_zone_boundary_cm-1": {"q = (0, 0, 1/2)": [12, 23, 25, 33, 38, 45, 59, 74, 82, 96, 107, 113, 118, 132, 178, 179, 195, 200, 201, 207, 265, 268, 297, 298, 330, 334, 368, 375, 405, 413], "q = (1, 0, 0)": [14, 22, 27, 40, 46, 46, 61, 74, 86, 93, 109, 116, 128, 130, 177, 180, 193, 197, 199, 203, 265, 272, 295, 297, 329, 335, 367, 379, 399, 410], "q = (1, 0, 1/2)": [25, 28, 36, 41, 43, 52, 59, 80, 81, 92, 104, 113, 125, 131, 177, 180, 191, 198, 201, 203, 267, 270, 296, 298, 330, 334, 368, 372, 403, 414], "q = (1/2, 1/2, 0)": [49, 77, 78, 80, 88, 96, 103, 108, 113, 124, 126, 139, 170, 176, 182, 189, 204, 206, 208, 209, 255, 257, 313, 314, 340, 341, 352, 353, 375, 384], "q = (1/2, 1/2, 1/2)": [51, 76, 77, 80, 87, 100, 106, 107, 122, 127, 127, 130, 169, 174, 182, 189, 204, 206, 209, 210, 256, 259, 315, 315, 340, 341, 352, 352, 375, 384]}, "dispersion_cm-1": {"(ζ, 0, 0)": {"ζ = 0": [0, 0, 0, 29, 35, 43, 57, 78, 81, 93, 114, 116, 121, 135, 178, 179, 194, 199, 201, 206, 263, 273, 296, 296, 331, 334, 368, 377, 403, 404], "ζ = 1/2*": [9, 15, 27, 33, 42, 42, 58, 76, 84, 93, 111, 116, 124, 133, 177, 180, 194, 198, 200, 204, 264, 272, 295, 297, 330, 335, 368, 378, 400, 408], "ζ = 1": [14, 22, 27, 40, 46, 46, 61, 74, 86, 93, 109, 116, 128, 130, 177, 180, 193, 197, 199, 203, 265, 272, 295, 297, 329, 335, 367, 379, 399, 410]}, "(0, ζ, 0)": {"ζ = 0": [0, 0, 0, 29, 35, 43, 57, 78, 81, 93, 112, 116, 120, 135, 178, 179, 194, 199, 200, 206, 263, 269, 296, 302, 334, 352, 368, 372, 402, 404], "ζ = 1/2*": [49, 77, 78, 80, 88, 96, 104, 108, 113, 124, 127, 139, 170, 176, 182, 189, 204, 206, 209, 209, 254, 257, 313, 314, 340, 341, 352, 353, 375, 384], "ζ = 1": [14, 22, 27, 40, 46, 46, 61, 74, 86, 93, 109, 116, 128, 130, 177, 180, 193, 197, 199, 203, 265, 272, 295, 297, 329, 335, 367, 379, 399, 410]}, "(0, 0, ζ)": {"ζ = 0": [0, 0, 0, 29, 35, 43, 57, 78, 81, 93, 112, 116, 121, 135, 178, 179, 194, 199, 200, 206, 263, 270, 296, 296, 331, 334, 368, 376, 404, 412], "ζ = 1/4*": [6, 17, 21, 27, 37, 44, 58, 76, 82, 95, 109, 115, 119, 133, 178, 179, 195, 199, 201, 206, 263, 269, 297, 297, 330, 334, 368, 375, 405, 413], "ζ = 1/2": [12, 23, 25, 33, 38, 45, 59, 74, 82, 96, 107, 113, 118, 132, 178, 179, 195, 200, 201, 207, 265, 268, 297, 298, 330, 334, 368, 375, 405, 413]}}, "density_of_states": {"bin_width_cm-1": 25, "percent_of_modes": [1, 6, 7, 12, 11, 5, 3, 12, 8, 0, 7, 1, 5, 6, 7, 5, 2]}, "mean_frequency_cm-1": 193, "mean_frequency_by_element_cm-1": {"Pd": 142, "Ge": 196, "Te": 125, "S": 251}, "debye_temperature_of_the_mean_frequency_K": 371, "widest_gap_cm-1": 44, "branch_groups": [{"branches": 20, "range_cm-1": [0, 210], "kinetic_energy_percent": {"Te": 30, "Pd": 26, "S": 24, "Ge": 21}}, {"branches": 2, "range_cm-1": [254, 273], "kinetic_energy_percent": {"S": 59, "Pd": 26, "Ge": 13}}, {"branches": 2, "range_cm-1": [295, 315], "kinetic_energy_percent": {"S": 79, "Pd": 17}}, {"branches": 6, "range_cm-1": [329, 415], "kinetic_energy_percent": {"S": 74, "Ge": 26}}], "zero_point_energy_meV_per_atom": 35.9, "vibrational_free_energy_meV_per_atom": {"50 K": 35, "100 K": 31, "200 K": 12, "298 K": -18, "600 K": -149, "1000 K": -383}, "vibrational_entropy_J_per_K_mol_atoms": {"50 K": 4.5, "100 K": 12.0, "200 K": 24.3, "298 K": 33.0, "600 K": 49.6, "1000 K": 62.1}, "isochoric_heat_capacity_J_per_K_mol_atoms": {"50 K": 7.4, "100 K": 14.3, "200 K": 20.7, "298 K": 22.8, "600 K": 24.4, "1000 K": 24.7}, "isochoric_specific_heat_at_298_K_J_per_g_K": 0.307, "mean_on_site_force_constant_N_per_m": {"Pd": 167, "Ge": 221, "Te": 148, "S": 143}, "rms_displacement_along_one_axis_at_298_K_Å": null, "rms_displacement_along_one_axis_at_0_K_Å": null, "rms_displacement_by_axis_at_298_K_Å": null}, "structure": {"cell": {"a": 14.721, "b": 3.57, "c": 9.661, "beta": 107.32}, "sites": [["Pd", "4i", 0.1213, 0, 0.4937], ["Ge", "4i", 0.412, 0, 0.1873], ["Te", "4i", 0.4032, 0, 0.7055], ["S", "4i", 0.131, 0, 0.9622], ["S", "4i", 0.3252, 0, 0.3391]], "relaxed_in": "r²SCAN+rVV10", "starting_structure": "a calculated one from the Open Quantum Materials Database"}, "ground_state": {"method": "r²SCAN+rVV10", "program": "dft", "energy_above_hull_meV_per_atom": 79, "magnetic_order": "none"}, "notes_on_the_results": {"notes": ["The zone's boundary is listed only where a wave doubles the cell. The softest mode there has 43% of its kinetic energy on Te, 30% on Ge and 25% on S, and moves the atoms mostly along a. S moves furthest.", "A mode at Γ or on the zone's boundary is too soft, beside the calculation's noise, to be sure of its frequency or that it's real, so the displacements are unsettled and may be far off, and the sums at 50 to 200 K are less sure than the rest."]}, "run_times": {"this_property": ["r²SCAN+rVV10 single point (10 atoms, 120 k-points): 40 s on 4 vCPUs (Intel Xeon).", "r²SCAN+rVV10 single point, 82 runs: from 6 s (10 atoms, 120 k-points) to 55 s (20 atoms, 60 k-points) on 16 vCPUs, summing to 31 min.", "r²SCAN DFPT permittivity and Born charges with their ground state (10 atoms, 120 k-points, further k-points of its own for the field's response): 3.0 min on 16 vCPUs (Intel Xeon).", "phonopy, phonon spectrum and thermal properties from given force constants (10 atoms): 3 s on 4 vCPUs (AMD EPYC).", "phonopy, phonon density of states from given force constants (10 atoms): 2 s on 4 vCPUs (AMD EPYC).", "phonopy, phonon dispersion from given force constants (10 atoms): 1 s on 4 vCPUs (AMD EPYC).", "Together these used 9.0 vCPU-hours."]}}